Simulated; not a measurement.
{"formula": "ZrSi2O6", "space_group": "C2/c", "property": "point defect", "of": {"defect": "Cl on O's site", "site": ["O", "8f", 0.1447, 0.2553, 0.2124]}, "method": {"name": "r²SCAN supercell at one k-point, searched from several starting structures in PBEsol, relaxed in VASP, given its energies by single points in our DFT code, corrected for its size, and set against HSE06's band edges", "program": "VASP 6.6.1 for the supercells' structures, with our DFT code for their energies, our DFT code for the band edges and the permittivity, and pydefect 0.10.1 for the correction", "known_error": "Twenty donors' levels were 0.15 eV from measured ones on average, but the seven deeper than 0.1 eV were 0.4 off and the worst 1.4; formation energies were 0.5 eV off for Schottky and Frenkel pairs, nearly all in halides, and a like calculation of neutral oxygen vacancies was 0.8 eV off. All those tests but the oxygen vacancies' had VASP's energies for the supercells, and not our DFT code's. The cells weren't relaxed again in our DFT code, which would usually change the energies only slightly. A capture's relaxation and emission peak are more sensitive to that."}, "notes": ["The remaining notes are on the crystal's structure and ground state.", "The gap in r²SCAN is typically 20 to 30% too narrow, by our tests."], "caution": "Some of these results are doubtful; see the notes after them.", "values": {"host_band_gap_eV": 6.79, "stable_charges": [1, 0, -1], "further_charges_may_be_stable": true, "transition_levels": [{"charges": "+1/0", "above_valence_band_eV": 4.65, "below_conduction_band_eV": 2.13, "kind": "electron localised at the defect"}, {"charges": "0/-1", "above_valence_band_eV": null, "below_conduction_band_eV": null}], "formation_energy_with_fermi_level_at_valence_band_top_eV": {"+1": -2.92, "0": 1.73, "-1": 7.88}, "formation_energy_with_fermi_level_in_mid_gap_eV": 0.47, "growth_for_these_energies": {"favours_the_defect": "most", "chemical_potentials_from_elements_at_0_K_eV": {"Cl": -2.03, "O": -4.53}, "in_equilibrium_with": ["the phases into which the crystal would decompose, in its place", "elemental Si", "solid ZrSiO₄ from the Materials Project", "solid ZrCl₄ from the Materials Project"]}, "unpaired_electrons": {"+1": 0, "0": 1, "-1": 0}, "capture_of_a_carrier": {"charge_before": 0, "captures": "hole", "zero_phonon_line_eV": 4.65, "relaxation_energy_eV": 1.1, "mean_phonon_energy_meV": 80, "huang_rhys_factor": 13.8, "classical_barrier_to_nonradiative_capture_eV": 2.85, "emission_peak_if_radiative_eV": 3.55, "emission_width_at_300_K_eV": 0.73}}, "structure": {"cell": {"a": 9.901, "b": 9.202, "c": 5.373, "beta": 109.2}, "sites": [["Zr", "4e", 0, 0.1175, 0.25], ["Si", "8f", 0.2011, 0.4208, 0.2432], ["O", "8f", 0.1228, 0.0643, 0.6418], ["O", "8f", 0.1447, 0.2553, 0.2124], ["O", "8f", 0.1442, 0.4998, 0.9595]], "relaxed_in": "r²SCAN", "starting_structure": "a calculated one from the Alexandria database"}, "ground_state": {"method": "r²SCAN", "program": "our DFT code", "energy_above_hull_meV_per_atom": 58, "magnetic_order": "none"}, "notes_on_the_results": {"notes": ["Charges from +1 to −3 were calculated, in a supercell of 72 atoms whose images lie 9.9 Å apart. There, at one mean-value k-point, away from Γ, VASP relaxed 25 defect structures with PBEsol, and then, with r²SCAN, the best at each charge that the defect held. A relaxation stops, often at its first step in the second functional, once it is predicted to gain under 4 meV more in the first or 8 meV in the second, and that gain is counted. One that runs out of steps may have up to 50 meV left. The size correction (after Kumagai and Oba) uses a static permittivity of 6.6 to 8.1 by axis. Of three sites it is on the one that is lowest at a charge of +1, by 0.40 and 0.72 eV in PBEsol. Its other charges were started only there, and on another site its levels may differ.", "Aligned by the mean electrostatic potential, HSE06's valence-band top lies 0.82 eV below r²SCAN's, and its conduction-band bottom 0.38 eV above r²SCAN's, whose gap is 5.58 eV with the supercell's settings. Unless it is said below, a deep level stays put while those edges move, so its depth changes by that edge's shift.", "The formation energies and levels are from single points in our DFT code with r²SCAN, at the same k-point, on the structures that VASP relaxed: the perfect cell's and the defect's at charges of +1, 0, −1, −2 and −3, and also as the trapped electron distorts it. The elements' energies are our DFT code's too, as the chemical potentials are. The structures, the spins, the orbitals that decide which states count and the relaxation that follows a capture are VASP's. So are r²SCAN's own gap and band edges above, and the energy by which the perfect crystal traps a carrier, which therefore compares only roughly with the energies here.", "At the level (+1/0) the electron is localised on a single Zr (one with 1 Cl and 5 O neighbours). Its energy is taken from the orbital that it fills, in the distorted cell with that orbital empty, since r²SCAN would spread it out, and moves with the conduction-band bottom from r²SCAN to HSE06. The level (0/−1) isn't settled, since if the localised electron comes out too deep, it comes out too near the conduction band. The crossing (+1/−1) doesn't depend on that, and lies 5.40 eV above the valence-band top.", "At a charge of +1, it has 1 Si at 2.07 Å and 1 Zr at 2.56 Å, where O had 1 Si at 1.61 Å and 1 Zr at 1.97 Å, and lies 0.6 Å off the site. At a charge of −1, it has 1 Zr at 2.47 Å, 5 O at 2.64 to 2.93 Å and 1 Si at 2.79 Å, where O had 1 Si at 1.61 Å, 1 Zr at 1.97 Å and 1 O at 2.63 Å, and lies 2.1 Å off the site. At a charge of −2, with one unpaired electron and 85% of the atoms' spin on one Zr, it has 2 Zr at 2.59 to 2.90 Å, 6 O at 2.67 to 3.14 Å and 1 Si at 2.89 Å, where O had 1 Si at 1.61 Å, 1 Zr at 1.97 Å and 1 O at 2.63 Å, and lies 2.3 Å off the site. At a charge of 0 the defect has the localised electron. 71% of its orbital is on one Zr, with 12% on another Zr nearby. The first Zr's 5 bonds to O, of 1.94 to 2.24 Å, lengthen by between 0.03 and 0.11 Å, and its bond to Cl, of 2.56 Å, lengthens by 0.03 Å.", "These energies put the crystal 58 meV per atom above its competing phases of other formulas, so it is taken as level with them, which narrows the chemical potentials' range or fixes them.", "At a charge of 0 the defect can capture a hole from the valence-band top, which frees 4.65 eV. The atoms then move, by 2.3 amu^½ Å in mass-weighted distance, and give 1.10 eV to phonons, so the emission peaks at 3.55 eV. Of that relaxation, 0.39 eV is the correction for the cell's size, mostly for the ions' polarisation beyond it. The motion and its forces are only those within the cell. By the forces that set off that motion, the phonons' mean energy is 80 meV, and so the Huang–Rhys factor is 14. That makes the band 0.70 eV wide at half its height in the cold, and 0.73 eV at 300 K. The two states' parabolas cross 2.9 eV up, which is the classical barrier to capture without light. Any error in HSE06's gap passes into these energies. Stiff modes rule the phonons' mean energy, so the Huang–Rhys factor is a lower bound. The hole is taken from its band's edge, though by this method it first traps itself in this crystal, by 0.84 eV, which would lower the zero-phonon line by as much. In our tests in GaN, this method's emission peaks were 0.15 to 0.9 eV too low.", "A charge more negative than −1 would be unusual for this defect, and isn't counted. Its last electrons may be trapped on the host's atoms beside it. By this method an electron also traps itself in the perfect crystal, by 0.96 eV, so no more than the rest of its depth binds it to the defect. Whether a charge more negative than −1 is stable isn't known, since that turns on an energy that this method can't give.", "These numbers aren't settled, and are only for information. With the Fermi level at the valence-band top, the formation energy came out at 14.30 eV at a charge of −2. Counted from the valence-band top, the runs put the level (0/−1) at 6.15 eV and the level (−1/−2) at 6.42 eV.", "Cl₂ and O₂ are taken as no richer than at 1000 K and 1 bar, and all else is at 0 K. With the Fermi level less than 2.92 eV above the valence-band top its energy is below zero, so it would form until it had pushed the Fermi level back. No growth is in equilibrium with so unstable a crystal. Its own atoms' chemical potentials are on average 0.06 eV higher than those that are used, and one element's may be many times that, which would shift the formation energies, but not the levels. The supercell's shape and volume were held, and the strain around this Cl reaches its images, so the formation energies may be too high or too low.", "The charge 0 may not be stable, since its electron moves with a band edge that may lie far beyond HSE06's. At a charge of −1 and −2 it has moved so far that it is really an interstitial beside a vacancy. Only the nearest neighbours are listed, so longer bonds may be left out. HSE06 often makes so wide a gap too narrow, by a few tenths of an eV or, in the widest, by over 2 eV, so levels may lie further from one edge or both than is given, and one just inside the true gap may be missed. The edges' error also passes into the formation energies of charged states, and of those with a shallow or localised carrier."]}, "run_times": {"this_property": ["Our DFT code, r²SCAN single point, 8 runs: from 8 s (18 atoms, 45 k-points) to 60 s (72 atoms, 1 k-point, charged cell) on 4 vCPUs (Intel Xeon), summing to 4.7 min.", "Our DFT code, HSE06 single point with band energies (18 atoms, 24 k-points, bands at 3 k-points): 52 s on 16 vCPUs (Intel Xeon).", "Our DFT code, r²SCAN single point with band energies (18 atoms, 90 k-points, bands at 4 k-points): 53 s on 4 vCPUs (AMD EPYC 7R43).", "Our DFT code, r²SCAN DFPT Γ-point phonons, permittivity and Born charges with their ground state (18 atoms, 45 k-points, further k-points of its own for the field's response): 26 s on 16 vCPUs (AMD EPYC).", "pydefect, finite-size charge corrections, 31 runs: 2 to 4 s each on 4 vCPUs (AMD EPYC), summing to 81 s.", "Our DFT code, r²SCAN single point with band energies (18 atoms, 90 k-points, bands at 14 k-points): 21 s on 4 vCPUs (Intel Xeon).", "Its runs, timed or not, include those on the perfect crystal, and any on an element, but not those behind its hull of competing phases."]}}